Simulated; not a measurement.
{"material": "amorphous Ba₀.₈Nb₀.₂O₁.₃ on GaN", "family": "amorphous insulators on GaN and silicon carbide", "design": {"channel": "GaN", "host": "Ba", "guest": "Nb", "share": 0.2, "nitrogen": 0}, "what": "one periodic stack of amorphous Ba₀.₈Nb₀.₂O₁.₃ and GaN(0001), with two interfaces", "formula": "Ba32Ga120Nb8H18N120O61", "method": "Quenched from the melt with the learned potential PET-MAD, and partly relaxed in r²SCAN with the channel's inner planes held. The barriers use this stack's line-up, HSE06 edges for the channel, and dielectric-dependent PBE0 edges for the vibrating glass. The channel is two mirrored halves, whose backs are capped with hydrogen and face each other across a gap.", "check_against_measurements": {"summary": "Barriers for holes were compared with 18 photoemission values from three groups, mostly of simple oxides on GaN. A change of insulator within one group's values was 0.63 eV off, against 1.03 eV for predicting no change, but among the metal oxides alone it was hardly better than predicting no change. Barriers for electrons failed the same check (1.6 eV off, no better than no change), and oxynitrides, the interface's own dipole and the other properties are unchecked.", "properties": {"barrier for holes": {"bar": "missed, with an error in a change of 0.63 eV, where 0.5 was allowed and predicting no change gives 1.03", "least_change_taken_as_resolved": "0.65 eV"}}, "failed": {"barrier for electrons": "an error in a change of 1.63 eV, against a bar of 0.50 and 1.60 for predicting no change"}}, "known_limit": "Against 12 measured cases on GaN and SiC, ten of this method's conduction edges were within about 0.8 eV, as often high as low. MgO's was about 3 eV too low, and that of an oxide of Al and Ti 1.5 eV too high. So a change in the barrier for electrons between insulators was no better than predicting none.", "caveats": ["By our own rule, a cell is partly crystallised if its cations' strongest Bragg peak is over half a perfect crystal's. Glassy ones have 0.15 to 0.4 of it, and some lie between.", "The hybrid's gaps of these glasses can miss those of real films by about 2 eV either way. Silica's is 9.9 eV against a measured 8.9 (Afanas'ev and Stesmans, 2000), and MgO's barriers on GaN are 2.3 eV for holes and 0.1 for electrons, against a measured 1.2 and 2.8 (Supardan and colleagues, 2019)."], "quench_ps": 13.8, "partly_crystallised": false, "strongest_bragg_peak_of_the_cations": 0.255, "barriers_ev": {"electrons": 2.046, "holes": -0.596}, "r2scan_gap_at_one_k_point_ev": 0.7, "largest_force_left_ev_angstrom": 0.807, "structure_from_learned_potential": {"lattice_angstrom": [[9.567, 5.524, 0.0], [-9.567, 5.524, 0.0], [0.0, 0.0, 51.699]], "sites_fractional": [["Ga", 0.0007, 0.5076, 0.5454], ["Ga", 0.1827, 0.8379, 0.544], ["Ga", 0.0067, 0.0005, 0.544], ["Ga", 0.1556, 0.329, 0.5441], ["Ga", 0.3296, 0.6631, 0.5341], ["Ga", 0.3356, 0.1761, 0.5425], ["Ga", 0.4976, 0.5132, 0.5444], ["Ga", 0.6698, 0.8323, 0.5355], ["Ga", 0.4991, 0.0038, 0.5342], ["Ga", 0.6699, 0.3414, 0.5446], ["Ga", 0.8334, 0.6697, 0.5452], ["Ga", 0.8254, 0.1607, 0.5455], ["N", 0.1664, 0.668, 0.5289], ["N", 0.3357, 0.0098, 0.529], ["N", 0.1668, 0.1702, 0.5302], ["N", 0.3241, 0.4935, 0.5296], ["N", 0.5005, 0.8341, 0.5301], ["N", 0.5022, 0.3447, 0.5318], ["N", 0.6677, 0.6667, 0.5289], ["N", 0.8369, 0.0006, 0.5306], ["N", 0.6667, 0.1704, 0.5299], ["N", 0.8352, 0.5055, 0.5311], ["N", 0.0086, 0.8337, 0.532], ["N", 0.9911, 0.3321, 0.5322], ["Ga", 0.1627, 0.6662, 0.4914], ["Ga", 0.3302, 0.001, 0.4912], ["Ga", 0.1665, 0.1672, 0.4927], ["Ga", 0.3321, 0.4954, 0.4916], ["Ga", 0.5005, 0.8334, 0.4897], ["Ga", 0.5011, 0.3349, 0.4934], ["Ga", 0.6674, 0.6638, 0.4916], ["Ga", 0.8371, 0.0032, 0.4922], ["Ga", 0.6705, 0.1711, 0.4919], ["Ga", 0.8339, 0.5012, 0.4935], ["Ga", 0.0003, 0.8328, 0.4937], ["Ga", 0.9993, 0.3342, 0.4938], ["N", 0.0, 0.5, 0.4801], ["N", 0.1667, 0.8333, 0.4801], ["N", 0.0, 0.0, 0.4801], ["N", 0.1667, 0.3333, 0.4801], ["N", 0.3333, 0.6667, 0.4801], ["N", 0.3333, 0.1667, 0.4801], ["N", 0.5, 0.5, 0.4801], ["N", 0.6667, 0.8333, 0.4801], ["N", 0.5, 0.0, 0.4801], ["N", 0.6667, 0.3333, 0.4801], ["N", 0.8333, 0.6667, 0.4801], ["N", 0.8333, 0.1667, 0.4801], ["Ga", 0.0, 0.5, 0.4422], ["Ga", 0.1667, 0.8333, 0.4422], ["Ga", 0.0, 0.0, 0.4422], ["Ga", 0.1667, 0.3333, 0.4422], ["Ga", 0.3333, 0.6667, 0.4422], ["Ga", 0.3333, 0.1667, 0.4422], ["Ga", 0.5, 0.5, 0.4422], ["Ga", 0.6667, 0.8333, 0.4422], ["Ga", 0.5, 0.0, 0.4422], ["Ga", 0.6667, 0.3333, 0.4422], ["Ga", 0.8333, 0.6667, 0.4422], ["Ga", 0.8333, 0.1667, 0.4422], ["N", 0.1667, 0.6667, 0.4299], ["N", 0.3333, 1.0, 0.4299], ["N", 0.1667, 0.1667, 0.4299], ["N", 0.3333, 0.5, 0.4299], ["N", 0.5, 0.8333, 0.4299], ["N", 0.5, 0.3333, 0.4299], ["N", 0.6667, 0.6667, 0.4299], ["N", 0.8333, 1.0, 0.4299], ["N", 0.6667, 0.1667, 0.4299], ["N", 0.8333, 0.5, 0.4299], ["N", 0.0, 0.8333, 0.4299], ["N", 1.0, 0.3333, 0.4299], ["Ga", 0.1667, 0.6667, 0.392], ["Ga", 0.3333, 1.0, 0.392], ["Ga", 0.1667, 0.1667, 0.392], ["Ga", 0.3333, 0.5, 0.392], ["Ga", 0.5, 0.8333, 0.392], ["Ga", 0.5, 0.3333, 0.392], ["Ga", 0.6667, 0.6667, 0.392], ["Ga", 0.8333, 1.0, 0.392], ["Ga", 0.6667, 0.1667, 0.392], ["Ga", 0.8333, 0.5, 0.392], ["Ga", 0.0, 0.8333, 0.392], ["Ga", 1.0, 0.3333, 0.392], ["N", 0.0, 0.5, 0.3796], ["N", 0.1667, 0.8333, 0.3796], ["N", 0.0, 0.0, 0.3796], ["N", 0.1667, 0.3333, 0.3796], ["N", 0.3333, 0.6667, 0.3796], ["N", 0.3333, 0.1667, 0.3796], ["N", 0.5, 0.5, 0.3796], ["N", 0.6667, 0.8333, 0.3796], ["N", 0.5, 0.0, 0.3796], ["N", 0.6667, 0.3333, 0.3796], ["N", 0.8333, 0.6667, 0.3796], ["N", 0.8333, 0.1667, 0.3796], ["Ga", 0.0, 0.5, 0.3418], ["Ga", 0.1667, 0.8333, 0.3418], ["Ga", 0.0, 0.0, 0.3418], ["Ga", 0.1667, 0.3333, 0.3418], ["Ga", 0.3333, 0.6667, 0.3418], ["Ga", 0.3333, 0.1667, 0.3418], ["Ga", 0.5, 0.5, 0.3418], ["Ga", 0.6667, 0.8333, 0.3418], ["Ga", 0.5, 0.0, 0.3418], ["Ga", 0.6667, 0.3333, 0.3418], ["Ga", 0.8333, 0.6667, 0.3418], ["Ga", 0.8333, 0.1667, 0.3418], ["N", 0.1667, 0.6667, 0.3294], ["N", 0.3333, 1.0, 0.3294], ["N", 0.1667, 0.1667, 0.3294], ["N", 0.3333, 0.5, 0.3294], ["N", 0.5, 0.8333, 0.3294], ["N", 0.5, 0.3333, 0.3294], ["N", 0.6667, 0.6667, 0.3294], ["N", 0.8333, 1.0, 0.3294], ["N", 0.6667, 0.1667, 0.3294], ["N", 0.8333, 0.5, 0.3294], ["N", 0.0, 0.8333, 0.3294], ["N", 1.0, 0.3333, 0.3294], ["H", 0.3333, 1.0, 0.3097], ["H", 0.1667, 0.1667, 0.3097], ["H", 0.3333, 0.5, 0.3097], ["H", 0.5, 0.8333, 0.3097], ["H", 0.6667, 0.6667, 0.3097], ["H", 0.6667, 0.1667, 0.3097], ["H", 0.8333, 0.5, 0.3097], ["H", 0.0, 0.8333, 0.3097], ["H", 1.0, 0.3333, 0.3097], ["Ga", 0.0018, 0.5038, 0.9997], ["Ga", 0.1728, 0.8355, 0.0], ["Ga", 0.0043, 0.0041, 0.9998], ["Ga", 0.1681, 0.3334, 0.0071], ["Ga", 0.3373, 0.6645, 0.9995], ["Ga", 0.3358, 0.1679, 0.0005], ["Ga", 0.5004, 0.4959, 0.0013], ["Ga", 0.6678, 0.8324, 0.9994], ["Ga", 0.5015, 0.0009, 0.9968], ["Ga", 0.6721, 0.3338, 0.9996], ["Ga", 0.8347, 0.6668, 0.0072], ["Ga", 0.8331, 0.1658, 0.999], ["N", 0.171, 0.6677, 0.0116], ["N", 0.3358, 0.0011, 0.0124], ["N", 0.1682, 0.167, 0.0138], ["N", 0.3353, 0.4992, 0.0138], ["N", 0.502, 0.8329, 0.0116], ["N", 0.5047, 0.3319, 0.0125], ["N", 0.6673, 0.6666, 0.0132], ["N", 0.8348, 0.9999, 0.0112], ["N", 0.6691, 0.1662, 0.0119], ["N", 0.8362, 0.501, 0.0136], ["N", 0.0034, 0.8352, 0.0122], ["N", 0.9999, 0.3342, 0.0122], ["Ga", 0.1677, 0.6671, 0.0499], ["Ga", 0.3349, 0.0003, 0.0499], ["Ga", 0.1673, 0.1654, 0.0514], ["Ga", 0.3349, 0.5018, 0.0515], ["Ga", 0.5003, 0.8343, 0.0495], ["Ga", 0.5009, 0.3326, 0.0502], ["Ga", 0.6654, 0.6672, 0.0512], ["Ga", 0.8332, 0.0001, 0.0497], ["Ga", 0.666, 0.1656, 0.0496], ["Ga", 0.8331, 0.4981, 0.0513], ["Ga", 0.0025, 0.8353, 0.0509], ["Ga", 0.9979, 0.333, 0.0508], ["N", 0.0, 0.5, 0.0626], ["N", 0.1667, 0.8333, 0.0626], ["N", 0.0, 0.0, 0.0626], ["N", 0.1667, 0.3333, 0.0626], ["N", 0.3333, 0.6667, 0.0626], ["N", 0.3333, 0.1667, 0.0626], ["N", 0.5, 0.5, 0.0626], ["N", 0.6667, 0.8333, 0.0626], ["N", 0.5, 0.0, 0.0626], ["N", 0.6667, 0.3333, 0.0626], ["N", 0.8333, 0.6667, 0.0626], ["N", 0.8333, 0.1667, 0.0626], ["Ga", 0.0, 0.5, 0.1005], ["Ga", 0.1667, 0.8333, 0.1005], ["Ga", 0.0, 0.0, 0.1005], ["Ga", 0.1667, 0.3333, 0.1005], ["Ga", 0.3333, 0.6667, 0.1005], ["Ga", 0.3333, 0.1667, 0.1005], ["Ga", 0.5, 0.5, 0.1005], ["Ga", 0.6667, 0.8333, 0.1005], ["Ga", 0.5, 0.0, 0.1005], ["Ga", 0.6667, 0.3333, 0.1005], ["Ga", 0.8333, 0.6667, 0.1005], ["Ga", 0.8333, 0.1667, 0.1005], ["N", 0.1667, 0.6667, 0.1129], ["N", 0.3333, 1.0, 0.1129], ["N", 0.1667, 0.1667, 0.1129], ["N", 0.3333, 0.5, 0.1129], ["N", 0.5, 0.8333, 0.1129], ["N", 0.5, 0.3333, 0.1129], ["N", 0.6667, 0.6667, 0.1129], ["N", 0.8333, 1.0, 0.1129], ["N", 0.6667, 0.1667, 0.1129], ["N", 0.8333, 0.5, 0.1129], ["N", 0.0, 0.8333, 0.1129], ["N", 1.0, 0.3333, 0.1129], ["Ga", 0.1667, 0.6667, 0.1507], ["Ga", 0.3333, 1.0, 0.1507], ["Ga", 0.1667, 0.1667, 0.1507], ["Ga", 0.3333, 0.5, 0.1507], ["Ga", 0.5, 0.8333, 0.1507], ["Ga", 0.5, 0.3333, 0.1507], ["Ga", 0.6667, 0.6667, 0.1507], ["Ga", 0.8333, 1.0, 0.1507], ["Ga", 0.6667, 0.1667, 0.1507], ["Ga", 0.8333, 0.5, 0.1507], ["Ga", 0.0, 0.8333, 0.1507], ["Ga", 1.0, 0.3333, 0.1507], ["N", 0.0, 0.5, 0.1631], ["N", 0.1667, 0.8333, 0.1631], ["N", 0.0, 0.0, 0.1631], ["N", 0.1667, 0.3333, 0.1631], ["N", 0.3333, 0.6667, 0.1631], ["N", 0.3333, 0.1667, 0.1631], ["N", 0.5, 0.5, 0.1631], ["N", 0.6667, 0.8333, 0.1631], ["N", 0.5, 0.0, 0.1631], ["N", 0.6667, 0.3333, 0.1631], ["N", 0.8333, 0.6667, 0.1631], ["N", 0.8333, 0.1667, 0.1631], ["Ga", 0.0, 0.5, 0.2009], ["Ga", 0.1667, 0.8333, 0.2009], ["Ga", 0.0, 0.0, 0.2009], ["Ga", 0.1667, 0.3333, 0.2009], ["Ga", 0.3333, 0.6667, 0.2009], ["Ga", 0.3333, 0.1667, 0.2009], ["Ga", 0.5, 0.5, 0.2009], ["Ga", 0.6667, 0.8333, 0.2009], ["Ga", 0.5, 0.0, 0.2009], ["Ga", 0.6667, 0.3333, 0.2009], ["Ga", 0.8333, 0.6667, 0.2009], ["Ga", 0.8333, 0.1667, 0.2009], ["N", 0.1667, 0.6667, 0.2133], ["N", 0.3333, 1.0, 0.2133], ["N", 0.1667, 0.1667, 0.2133], ["N", 0.3333, 0.5, 0.2133], ["N", 0.5, 0.8333, 0.2133], ["N", 0.5, 0.3333, 0.2133], ["N", 0.6667, 0.6667, 0.2133], ["N", 0.8333, 1.0, 0.2133], ["N", 0.6667, 0.1667, 0.2133], ["N", 0.8333, 0.5, 0.2133], ["N", 0.0, 0.8333, 0.2133], ["N", 1.0, 0.3333, 0.2133], ["H", 0.3333, 1.0, 0.2331], ["H", 0.1667, 0.1667, 0.2331], ["H", 0.3333, 0.5, 0.2331], ["H", 0.5, 0.8333, 0.2331], ["H", 0.6667, 0.6667, 0.2331], ["H", 0.6667, 0.1667, 0.2331], ["H", 0.8333, 0.5, 0.2331], ["H", 0.0, 0.8333, 0.2331], ["H", 1.0, 0.3333, 0.2331], ["Ba", 0.5772, 0.9907, 0.6632], ["O", 0.4722, 0.7627, 0.9209], ["Ba", 0.5049, 0.0043, 0.9171], ["O", 0.0324, 0.0202, 0.965], ["O", 0.675, 0.3321, 0.5792], ["O", 0.7586, 0.4744, 0.7464], ["Ba", 0.3712, 0.1806, 0.6591], ["O", 0.6325, 0.24, 0.6356], ["O", 0.7276, 0.6949, 0.6388], ["O", 0.3534, 0.467, 0.8105], ["O", 0.4126, 0.2369, 0.7573], ["O", 0.2143, 0.7512, 0.6982], ["O", 0.3186, 0.0818, 0.9191], ["O", 0.5088, 0.1677, 0.6968], ["O", 0.2061, 0.6011, 0.7632], ["Ba", 0.7491, 0.4209, 0.6706], ["Nb", 0.2276, 0.3162, 0.83], ["O", 0.2764, 0.179, 0.8281], ["O", 0.2935, 0.8058, 0.8239], ["O", 0.7629, 0.7085, 0.6986], ["Ba", 0.989, 0.914, 0.6676], ["O", 0.4996, 0.0014, 0.9627], ["O", 0.0002, 0.6811, 0.6557], ["O", 0.0828, 0.8402, 0.853], ["O", 0.8148, 0.6464, 0.8005], ["Ba", 0.3237, 0.0205, 0.7915], ["O", 0.8112, 0.6874, 0.5794], ["Ba", 0.5184, 0.3362, 0.9347], ["O", 0.204, 0.4304, 0.7151], ["O", 0.8676, 0.3213, 0.6938], ["Ba", 0.4914, 0.7535, 0.7991], ["O", 0.3133, 0.3295, 0.6216], ["Nb", 0.1842, 0.7343, 0.6627], ["O", 0.0547, 0.557, 0.8461], ["O", 0.3425, 0.6298, 0.9647], ["O", 0.2072, 0.601, 0.6449], ["Ba", 0.8413, 0.777, 0.7582], ["Ba", 0.1591, 0.0681, 0.8781], ["Ba", 0.5944, 0.4791, 0.6069], ["O", 0.8524, 0.1842, 0.9627], ["O", 0.0455, 0.9229, 0.9202], ["Nb", 0.5124, 0.6612, 0.9454], ["O", 0.1116, 0.0569, 0.6257], ["O", 0.4893, 0.5845, 0.5756], ["O", 0.3304, 0.176, 0.5788], ["O", 0.1699, 0.1115, 0.6927], ["O", 0.2333, 0.3621, 0.865], ["O", 0.5213, 0.9897, 0.7676], ["Ba", 0.8758, 0.333, 0.6054], ["O", 0.1089, 0.8609, 0.7653], ["O", 0.7752, 0.1123, 0.5788], ["Ba", 0.9693, 0.3087, 0.8732], ["O", 0.5343, 0.492, 0.6712], ["Nb", 0.6503, 0.7046, 0.6717], ["Ba", 0.9747, 0.1858, 0.708], ["O", 0.5935, 0.742, 0.8421], ["Ba", 0.536, 0.4479, 0.7242], ["Ba", 0.0419, 0.7879, 0.6024], ["O", 0.0451, 0.2515, 0.8193], ["Ba", 0.8583, 0.9872, 0.9281], ["Ba", 0.4375, 0.6279, 0.8756], ["Ba", 0.0385, 0.6375, 0.7926], ["Ba", 0.1823, 0.6587, 0.9318], ["Ba", 0.8045, 0.1294, 0.7905], ["O", 0.4893, 0.7159, 0.6815], ["Ba", 0.2103, 0.3803, 0.7628], ["O", 0.2891, 0.9084, 0.6472], ["O", 0.0015, 0.4026, 0.9202], ["Ba", 0.3257, 0.656, 0.5999], ["O", 0.2625, 0.8506, 0.5756], ["O", 0.1387, 0.3098, 0.5802], ["Nb", 0.1801, 0.0011, 0.9458], ["O", 0.9877, 0.5024, 0.9648], ["O", 0.172, 0.8472, 0.9638], ["O", 0.0267, 0.0148, 0.5788], ["O", 0.7609, 0.9168, 0.6667], ["Ba", 0.7609, 0.8909, 0.6048], ["O", 0.7777, 0.9073, 0.7902], ["Ba", 0.0124, 0.5204, 0.7267], ["Ba", 0.5783, 0.453, 0.7906], ["Nb", 0.1778, 0.7421, 0.8528], ["Ba", 0.6581, 0.2115, 0.7371], ["Ba", 0.5048, 0.0713, 0.5976], ["Ba", 0.8406, 0.8337, 0.832], ["O", 0.5446, 0.5707, 0.9181], ["O", 0.3136, 0.1716, 0.9658], ["O", 0.7093, 0.3559, 0.9649], ["Nb", 0.1917, 0.1894, 0.5988], ["O", 0.2746, 0.7618, 0.8838], ["O", 0.5163, 0.6012, 0.7578], ["Ba", 0.2762, 0.0263, 0.7259], ["O", 0.6707, 0.8034, 0.9636], ["O", 0.9433, 0.0829, 0.8846], ["O", 0.4987, 0.5021, 0.9666], ["O", 0.0307, 0.5459, 0.5797], ["Ba", 0.2859, 0.4544, 0.6711], ["O", 0.5357, 0.8783, 0.6165], ["Ba", 0.4075, 0.7357, 0.7336], ["O", 0.7194, 0.2584, 0.9175], ["O", 0.9323, 0.2462, 0.7514], ["Nb", 0.8527, 0.3325, 0.944]]}, "structure_after_r2scan": {"lattice_angstrom": [[9.567, 5.524, 0.0], [-9.567, 5.524, 0.0], [0.0, 0.0, 51.699]], "sites_fractional": [["Ga", 0.0028, 0.5046, 0.5456], ["Ga", 0.1826, 0.8328, 0.5443], ["Ga", 0.0007, 0.9932, 0.544], ["Ga", 0.153, 0.3223, 0.5436], ["Ga", 0.3427, 0.6583, 0.5392], ["Ga", 0.3317, 0.1708, 0.543], ["Ga", 0.4985, 0.5127, 0.5419], ["Ga", 0.6553, 0.8119, 0.5416], ["Ga", 0.4995, 0.0011, 0.5346], ["Ga", 0.6725, 0.3402, 0.5449], ["Ga", 0.8311, 0.6649, 0.5449], ["Ga", 0.8242, 0.1555, 0.5465], ["N", 0.1757, 0.6641, 0.5304], ["N", 0.3353, 0.0068, 0.5293], ["N", 0.1631, 0.1631, 0.5301], ["N", 0.3211, 0.4843, 0.5289], ["N", 0.5012, 0.8338, 0.5292], ["N", 0.5008, 0.3403, 0.5324], ["N", 0.6693, 0.6616, 0.5278], ["N", 0.8267, 0.9882, 0.5324], ["N", 0.667, 0.1686, 0.5303], ["N", 0.8372, 0.5029, 0.5309], ["N", 0.0081, 0.8288, 0.532], ["N", 0.9896, 0.3273, 0.5321], ["Ga", 0.1661, 0.6656, 0.4929], ["Ga", 0.3305, 0.0008, 0.4917], ["Ga", 0.1659, 0.1665, 0.4928], ["Ga", 0.331, 0.4962, 0.4917], ["Ga", 0.5007, 0.8323, 0.4908], ["Ga", 0.5009, 0.3348, 0.4937], ["Ga", 0.6682, 0.6659, 0.4914], ["Ga", 0.8332, 0.9991, 0.4938], ["Ga", 0.6704, 0.1706, 0.4924], ["Ga", 0.8345, 0.5014, 0.4936], ["Ga", 0.0005, 0.8321, 0.4939], ["Ga", 0.9984, 0.3332, 0.494], ["N", 0.0, 0.5, 0.4801], ["N", 0.1667, 0.8333, 0.4801], ["N", 0.0, 0.0, 0.4801], ["N", 0.1667, 0.3333, 0.4801], ["N", 0.3333, 0.6667, 0.4801], ["N", 0.3333, 0.1667, 0.4801], ["N", 0.5, 0.5, 0.4801], ["N", 0.6667, 0.8333, 0.4801], ["N", 0.5, 0.0, 0.4801], ["N", 0.6667, 0.3333, 0.4801], ["N", 0.8333, 0.6667, 0.4801], ["N", 0.8333, 0.1667, 0.4801], ["Ga", 0.0, 0.5, 0.4422], ["Ga", 0.1667, 0.8333, 0.4422], ["Ga", 0.0, 0.0, 0.4422], ["Ga", 0.1667, 0.3333, 0.4422], ["Ga", 0.3333, 0.6667, 0.4422], ["Ga", 0.3333, 0.1667, 0.4422], ["Ga", 0.5, 0.5, 0.4422], ["Ga", 0.6667, 0.8333, 0.4422], ["Ga", 0.5, 0.0, 0.4422], ["Ga", 0.6667, 0.3333, 0.4422], ["Ga", 0.8333, 0.6667, 0.4422], ["Ga", 0.8333, 0.1667, 0.4422], ["N", 0.1667, 0.6667, 0.4299], ["N", 0.3333, 1.0, 0.4299], ["N", 0.1667, 0.1667, 0.4299], ["N", 0.3333, 0.5, 0.4299], ["N", 0.5, 0.8333, 0.4299], ["N", 0.5, 0.3333, 0.4299], ["N", 0.6667, 0.6667, 0.4299], ["N", 0.8333, 1.0, 0.4299], ["N", 0.6667, 0.1667, 0.4299], ["N", 0.8333, 0.5, 0.4299], ["N", 0.0, 0.8333, 0.4299], ["N", 1.0, 0.3333, 0.4299], ["Ga", 0.1667, 0.6667, 0.392], ["Ga", 0.3333, 1.0, 0.392], ["Ga", 0.1667, 0.1667, 0.392], ["Ga", 0.3333, 0.5, 0.392], ["Ga", 0.5, 0.8333, 0.392], ["Ga", 0.5, 0.3333, 0.392], ["Ga", 0.6667, 0.6667, 0.392], ["Ga", 0.8333, 1.0, 0.392], ["Ga", 0.6667, 0.1667, 0.392], ["Ga", 0.8333, 0.5, 0.392], ["Ga", 0.0, 0.8333, 0.392], ["Ga", 1.0, 0.3333, 0.392], ["N", 0.0, 0.5, 0.3796], ["N", 0.1667, 0.8333, 0.3796], ["N", 0.0, 0.0, 0.3796], ["N", 0.1667, 0.3333, 0.3796], ["N", 0.3333, 0.6667, 0.3796], ["N", 0.3333, 0.1667, 0.3796], ["N", 0.5, 0.5, 0.3796], ["N", 0.6667, 0.8333, 0.3796], ["N", 0.5, 0.0, 0.3796], ["N", 0.6667, 0.3333, 0.3796], ["N", 0.8333, 0.6667, 0.3796], ["N", 0.8333, 0.1667, 0.3796], ["Ga", 0.0, 0.5, 0.3418], ["Ga", 0.1667, 0.8333, 0.3418], ["Ga", 0.0, 0.0, 0.3418], ["Ga", 0.1667, 0.3333, 0.3418], ["Ga", 0.3333, 0.6667, 0.3418], ["Ga", 0.3333, 0.1667, 0.3418], ["Ga", 0.5, 0.5, 0.3418], ["Ga", 0.6667, 0.8333, 0.3418], ["Ga", 0.5, 0.0, 0.3418], ["Ga", 0.6667, 0.3333, 0.3418], ["Ga", 0.8333, 0.6667, 0.3418], ["Ga", 0.8333, 0.1667, 0.3418], ["N", 0.1667, 0.6667, 0.3294], ["N", 0.3333, 1.0, 0.3294], ["N", 0.1667, 0.1667, 0.3294], ["N", 0.3333, 0.5, 0.3294], ["N", 0.5, 0.8333, 0.3294], ["N", 0.5, 0.3333, 0.3294], ["N", 0.6667, 0.6667, 0.3294], ["N", 0.8333, 1.0, 0.3294], ["N", 0.6667, 0.1667, 0.3294], ["N", 0.8333, 0.5, 0.3294], ["N", 0.0, 0.8333, 0.3294], ["N", 1.0, 0.3333, 0.3294], ["H", 0.3333, 1.0, 0.3097], ["H", 0.1667, 0.1667, 0.3097], ["H", 0.3333, 0.5, 0.3097], ["H", 0.5, 0.8333, 0.3097], ["H", 0.6667, 0.6667, 0.3097], ["H", 0.6667, 0.1667, 0.3097], ["H", 0.8333, 0.5, 0.3097], ["H", 0.0, 0.8333, 0.3097], ["H", 1.0, 0.3333, 0.3097], ["Ga", 0.9998, 0.5031, 0.9991], ["Ga", 0.1723, 0.8354, 0.9995], ["Ga", 0.0028, 0.0041, 0.9995], ["Ga", 0.1676, 0.3335, 0.0062], ["Ga", 0.3338, 0.6632, 0.9989], ["Ga", 0.3342, 0.1669, 0.0003], ["Ga", 0.4987, 0.4955, 0.0009], ["Ga", 0.6642, 0.8303, 0.9987], ["Ga", 0.4999, 0.0005, 0.9963], ["Ga", 0.6699, 0.3329, 0.9993], ["Ga", 0.8339, 0.6661, 0.0064], ["Ga", 0.8311, 0.1648, 0.9988], ["N", 0.1686, 0.6669, 0.0115], ["N", 0.3346, 0.0004, 0.0125], ["N", 0.1667, 0.1671, 0.0138], ["N", 0.334, 0.4993, 0.0137], ["N", 0.4995, 0.8313, 0.0114], ["N", 0.5031, 0.3317, 0.0125], ["N", 0.6666, 0.6662, 0.0129], ["N", 0.8322, 0.9982, 0.0111], ["N", 0.6679, 0.1658, 0.012], ["N", 0.8347, 0.5005, 0.0135], ["N", 0.0026, 0.8351, 0.012], ["N", 0.999, 0.3338, 0.0119], ["Ga", 0.1674, 0.667, 0.0495], ["Ga", 0.3348, 0.0002, 0.0497], ["Ga", 0.1672, 0.1657, 0.0511], ["Ga", 0.3345, 0.5016, 0.0511], ["Ga", 0.4998, 0.8341, 0.0491], ["Ga", 0.5007, 0.3326, 0.05], ["Ga", 0.6653, 0.6672, 0.0508], ["Ga", 0.8326, 0.9998, 0.0494], ["Ga", 0.6657, 0.1656, 0.0494], ["Ga", 0.833, 0.4981, 0.051], ["Ga", 0.0024, 0.8352, 0.0505], ["Ga", 0.998, 0.3331, 0.0503], ["N", 0.0, 0.5, 0.0626], ["N", 0.1667, 0.8333, 0.0626], ["N", 0.0, 0.0, 0.0626], ["N", 0.1667, 0.3333, 0.0626], ["N", 0.3333, 0.6667, 0.0626], ["N", 0.3333, 0.1667, 0.0626], ["N", 0.5, 0.5, 0.0626], ["N", 0.6667, 0.8333, 0.0626], ["N", 0.5, 0.0, 0.0626], ["N", 0.6667, 0.3333, 0.0626], ["N", 0.8333, 0.6667, 0.0626], ["N", 0.8333, 0.1667, 0.0626], ["Ga", 0.0, 0.5, 0.1005], ["Ga", 0.1667, 0.8333, 0.1005], ["Ga", 0.0, 0.0, 0.1005], ["Ga", 0.1667, 0.3333, 0.1005], ["Ga", 0.3333, 0.6667, 0.1005], ["Ga", 0.3333, 0.1667, 0.1005], ["Ga", 0.5, 0.5, 0.1005], ["Ga", 0.6667, 0.8333, 0.1005], ["Ga", 0.5, 0.0, 0.1005], ["Ga", 0.6667, 0.3333, 0.1005], ["Ga", 0.8333, 0.6667, 0.1005], ["Ga", 0.8333, 0.1667, 0.1005], ["N", 0.1667, 0.6667, 0.1129], ["N", 0.3333, 1.0, 0.1129], ["N", 0.1667, 0.1667, 0.1129], ["N", 0.3333, 0.5, 0.1129], ["N", 0.5, 0.8333, 0.1129], ["N", 0.5, 0.3333, 0.1129], ["N", 0.6667, 0.6667, 0.1129], ["N", 0.8333, 1.0, 0.1129], ["N", 0.6667, 0.1667, 0.1129], ["N", 0.8333, 0.5, 0.1129], ["N", 0.0, 0.8333, 0.1129], ["N", 1.0, 0.3333, 0.1129], ["Ga", 0.1667, 0.6667, 0.1507], ["Ga", 0.3333, 1.0, 0.1507], ["Ga", 0.1667, 0.1667, 0.1507], ["Ga", 0.3333, 0.5, 0.1507], ["Ga", 0.5, 0.8333, 0.1507], ["Ga", 0.5, 0.3333, 0.1507], ["Ga", 0.6667, 0.6667, 0.1507], ["Ga", 0.8333, 1.0, 0.1507], ["Ga", 0.6667, 0.1667, 0.1507], ["Ga", 0.8333, 0.5, 0.1507], ["Ga", 0.0, 0.8333, 0.1507], ["Ga", 1.0, 0.3333, 0.1507], ["N", 0.0, 0.5, 0.1631], ["N", 0.1667, 0.8333, 0.1631], ["N", 0.0, 0.0, 0.1631], ["N", 0.1667, 0.3333, 0.1631], ["N", 0.3333, 0.6667, 0.1631], ["N", 0.3333, 0.1667, 0.1631], ["N", 0.5, 0.5, 0.1631], ["N", 0.6667, 0.8333, 0.1631], ["N", 0.5, 0.0, 0.1631], ["N", 0.6667, 0.3333, 0.1631], ["N", 0.8333, 0.6667, 0.1631], ["N", 0.8333, 0.1667, 0.1631], ["Ga", 0.0, 0.5, 0.2009], ["Ga", 0.1667, 0.8333, 0.2009], ["Ga", 0.0, 0.0, 0.2009], ["Ga", 0.1667, 0.3333, 0.2009], ["Ga", 0.3333, 0.6667, 0.2009], ["Ga", 0.3333, 0.1667, 0.2009], ["Ga", 0.5, 0.5, 0.2009], ["Ga", 0.6667, 0.8333, 0.2009], ["Ga", 0.5, 0.0, 0.2009], ["Ga", 0.6667, 0.3333, 0.2009], ["Ga", 0.8333, 0.6667, 0.2009], ["Ga", 0.8333, 0.1667, 0.2009], ["N", 0.1667, 0.6667, 0.2133], ["N", 0.3333, 1.0, 0.2133], ["N", 0.1667, 0.1667, 0.2133], ["N", 0.3333, 0.5, 0.2133], ["N", 0.5, 0.8333, 0.2133], ["N", 0.5, 0.3333, 0.2133], ["N", 0.6667, 0.6667, 0.2133], ["N", 0.8333, 1.0, 0.2133], ["N", 0.6667, 0.1667, 0.2133], ["N", 0.8333, 0.5, 0.2133], ["N", 0.0, 0.8333, 0.2133], ["N", 1.0, 0.3333, 0.2133], ["H", 0.3333, 1.0, 0.2331], ["H", 0.1667, 0.1667, 0.2331], ["H", 0.3333, 0.5, 0.2331], ["H", 0.5, 0.8333, 0.2331], ["H", 0.6667, 0.6667, 0.2331], ["H", 0.6667, 0.1667, 0.2331], ["H", 0.8333, 0.5, 0.2331], ["H", 0.0, 0.8333, 0.2331], ["H", 1.0, 0.3333, 0.2331], ["Ba", 0.5362, 0.9553, 0.6643], ["O", 0.4562, 0.7584, 0.9209], ["Ba", 0.4946, 0.0026, 0.9158], ["O", 0.0292, 0.022, 0.9649], ["O", 0.68, 0.3375, 0.5795], ["O", 0.7276, 0.4398, 0.7333], ["Ba", 0.3461, 0.155, 0.6601], ["O", 0.6007, 0.2466, 0.6354], ["O", 0.6983, 0.6788, 0.6372], ["O", 0.3263, 0.455, 0.8119], ["O", 0.3919, 0.1979, 0.7578], ["O", 0.1748, 0.7105, 0.697], ["O", 0.3068, 0.0829, 0.9189], ["O", 0.4884, 0.128, 0.6968], ["O", 0.1845, 0.5749, 0.7629], ["Ba", 0.7289, 0.395, 0.677], ["Nb", 0.2081, 0.3041, 0.8319], ["O", 0.2666, 0.1742, 0.8287], ["O", 0.2793, 0.7792, 0.8255], ["O", 0.7264, 0.6898, 0.6977], ["Ba", 0.9556, 0.8886, 0.6679], ["O", 0.4981, 0.002, 0.9623], ["O", 0.9537, 0.6502, 0.6546], ["O", 0.0682, 0.8313, 0.8491], ["O", 0.7862, 0.59, 0.7972], ["Ba", 0.3076, 0.0046, 0.7947], ["O", 0.796, 0.6852, 0.5784], ["Ba", 0.5111, 0.3346, 0.934], ["O", 0.224, 0.4117, 0.7165], ["O", 0.9256, 0.3466, 0.6846], ["Ba", 0.4765, 0.7395, 0.7974], ["O", 0.3051, 0.3206, 0.6216], ["Nb", 0.1339, 0.6907, 0.6618], ["O", 0.0633, 0.5564, 0.8582], ["O", 0.3264, 0.6223, 0.9643], ["O", 0.1589, 0.5646, 0.6417], ["Ba", 0.8003, 0.7188, 0.7542], ["Ba", 0.1388, 0.0518, 0.8779], ["Ba", 0.5819, 0.4539, 0.6107], ["O", 0.8474, 0.1807, 0.9629], ["O", 0.0342, 0.906, 0.9212], ["Nb", 0.4972, 0.6562, 0.9448], ["O", 0.091, 0.0554, 0.6266], ["O", 0.4936, 0.6451, 0.567], ["O", 0.326, 0.1742, 0.5793], ["O", 0.1408, 0.0807, 0.6938], ["O", 0.2177, 0.3495, 0.8668], ["O", 0.5272, 0.9992, 0.7796], ["Ba", 0.882, 0.3442, 0.6085], ["O", 0.0886, 0.8318, 0.7654], ["O", 0.7797, 0.1206, 0.5804], ["Ba", 0.9462, 0.2933, 0.8738], ["O", 0.5049, 0.4685, 0.6692], ["Nb", 0.6153, 0.6761, 0.6699], ["Ba", 0.9588, 0.169, 0.7069], ["O", 0.5816, 0.7208, 0.8406], ["Ba", 0.4758, 0.396, 0.722], ["Ba", 0.0276, 0.7854, 0.6023], ["O", 0.0253, 0.2383, 0.8213], ["Ba", 0.8465, 0.9779, 0.9284], ["Ba", 0.4214, 0.6241, 0.8735], ["Ba", 0.0365, 0.6268, 0.7937], ["Ba", 0.1694, 0.6548, 0.9294], ["Ba", 0.7906, 0.097, 0.7905], ["O", 0.4507, 0.6878, 0.6769], ["Ba", 0.1788, 0.3521, 0.7651], ["O", 0.2428, 0.8645, 0.6465], ["O", 0.9951, 0.3939, 0.9209], ["Ba", 0.3142, 0.6735, 0.602], ["O", 0.2541, 0.8508, 0.5768], ["O", 0.1374, 0.3061, 0.5796], ["Nb", 0.1725, 0.9966, 0.9456], ["O", 0.9809, 0.5029, 0.9645], ["O", 0.1713, 0.8449, 0.9636], ["O", 0.025, 0.009, 0.5787], ["O", 0.73, 0.8959, 0.6653], ["Ba", 0.754, 0.8961, 0.608], ["O", 0.7538, 0.8669, 0.7861], ["Ba", 0.984, 0.4926, 0.7278], ["Ba", 0.5344, 0.4167, 0.792], ["Nb", 0.1737, 0.7461, 0.8552], ["Ba", 0.6162, 0.1787, 0.7413], ["Ba", 0.5106, 0.0829, 0.5967], ["Ba", 0.8196, 0.788, 0.8269], ["O", 0.5258, 0.5652, 0.9176], ["O", 0.3106, 0.1683, 0.9659], ["O", 0.7026, 0.355, 0.9648], ["Nb", 0.1811, 0.182, 0.5989], ["O", 0.2823, 0.8131, 0.8852], ["O", 0.4905, 0.5599, 0.758], ["Ba", 0.237, 0.9801, 0.7266], ["O", 0.6577, 0.7973, 0.9633], ["O", 0.9301, 0.0729, 0.8865], ["O", 0.49, 0.4997, 0.9665], ["O", 0.0266, 0.5434, 0.5799], ["Ba", 0.2424, 0.4239, 0.6686], ["O", 0.5273, 0.8848, 0.6167], ["Ba", 0.3735, 0.6704, 0.7294], ["O", 0.7151, 0.2581, 0.9174], ["O", 0.9058, 0.2368, 0.7491], ["Nb", 0.8466, 0.3286, 0.9441]]}, "definitions": "The barrier for holes is the channel's valence edge less the insulator's, and that for electrons is the insulator's conduction edge less the channel's. By our own rule, the glass's valence edge passes over one filled level for every 20 anions, which in oxides usually puts it 0.2 to 0.7 eV under the highest, and with nitrogen can put it further. Its conduction edge passes over up to as many empty levels that are spread over fewer than ten atoms.", "run_times": ["r²SCAN and HSE06 on the channel's crystal (4 atoms): 11 s on 16 vCPUs (Intel Xeon).", "melt, quench and vibrations of the glass with PET-MAD, 6 runs (92 atoms): 1,132 to 1,307 s each on 4 vCPUs (Intel Xeon).", "r²SCAN relaxation of the glass in the DFT code, 6 runs (92 atoms): 484 to 1,802 s each on 16 vCPUs (Intel Xeon).", "levels of the glass in the DFT code, once with HSE06 and twice with dielectric-dependent PBE0, 6 runs (92 atoms): 371 to 509 s each on 16 vCPUs (Intel Xeon).", "melt and quench of the insulator on the channel with PET-MAD, 10 runs (269 atoms): 1,080 to 2,506 s each on 16 vCPUs (AMD EPYC).", "r²SCAN relaxation of the stack in the DFT code, 10 runs (359 atoms): 585 to 1,638 s each on 16 vCPUs (Intel Xeon)."]}